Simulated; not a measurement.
{"formula": "Sr3SbSe4", "space_group": "I4/mmm", "property": "relaxed structure and formation energy", "method": {"name": "r²SCAN+rVV10", "program": "dft"}, "notes": ["A learned potential took the relaxation's first steps, and DFT finished it. No distortion of lower symmetry was looked for, except any that an order of spins or orbitals brings, so the crystal may be unstable against one.", "The values with spin–orbit coupling rest on a further run, with no atom moved. All the others leave it out.", "The hull is built from a list of measured and predicted phases of these elements, in the same method. Most of those were relaxed by a learned potential and then loosely by DFT, which in a few left the potential's cell as it was.", "The states at the Fermi level are averaged over about 0.1 eV.", "A label such as Sr1 counts that element's sites, in the structure's order.", "The formation energy is relative to fcc Sr (ferromagnetic in r²SCAN+rVV10, unlike the real metal; the moments lower that metal by about 8 meV per Sr atom), rhombohedral Sb and trigonal Se.", "Our list of phases has no other structure of this formula, so none was compared."], "structure": {"cell": {"a": 6.218, "c": 12.221}, "sites": [["Sr", "2a", 0, 0, 0], ["Sr", "4d", 0, 0.5, 0.25], ["Sb", "2b", 0, 0, 0.5], ["Se", "4c", 0, 0.5, 0], ["Se", "4e", 0, 0, 0.2573]], "relaxed_in": "r²SCAN+rVV10", "before_relaxation": {"source": "a calculated one from the Alexandria database", "space_group": "I4/mmm", "cell": {"a": 6.284, "c": 12.331}, "sites": [["Sr", "2a", 0, 0, 0], ["Sr", "4d", 0, 0.5, 0.25], ["Sb", "2b", 0, 0, 0.5], ["Se", "4c", 0, 0.5, 0], ["Se", "4e", 0, 0, 0.258]]}}, "values": {"formation_energy_eV_per_atom": -1.753, "energy_above_hull_meV_per_atom": 102, "cohesive_energy_eV_per_atom": 4.18, "band_gap_eV": 0.0, "states_at_fermi_level_per_eV_per_atom": 0.11, "unenhanced_sommerfeld_coefficient_mJ_per_K2_per_mol_of_atoms": 0.26, "density_g_per_cm3": 4.92, "volume_Å3_per_atom": 29.53, "magnetic_order": "none", "formation_energy_with_spin_orbit_eV_per_atom": -1.752, "band_gap_with_spin_orbit_eV": 0.0, "states_at_fermi_level_with_spin_orbit_per_eV_per_atom": 0.11, "dimensions_of_bonding": 3, "is_polar": false, "nearest_neighbours_Å": {"Sb–Se": 2.97, "Sr–Se": 3.06}, "neighbours": {"Sr1": "6 Se (4 at 3.11 and 2 at 3.14 Å) [SrSe₆ octahedron]", "Sr2": "6 Se (2 at 3.06 and 4 at 3.11 Å) [SrSe₆ octahedron]", "Sb": "6 Se (2 at 2.97 and 4 at 3.11 Å) [SbSe₆ octahedron]", "Se1": "4 Sr (2 at 3.06 and 2 at 3.11 Å) and 2 Sb at 3.11 Å", "Se2": "1 Sb at 2.97 Å and 5 Sr (4 at 3.11 and 1 at 3.14 Å)"}, "lowest_mixture_of_other_formulas": [{"formula": "SrSe", "space_group": "Fm-3m", "share_of_atoms": 0.625, "formation_energy_eV_per_atom": -2.388, "structure_is_from": "the Materials Project"}, {"formula": "Sr3Sb4Se9", "space_group": "Pna2_1", "share_of_atoms": 0.333, "formation_energy_eV_per_atom": -1.088, "structure_is_by_analogy": true}, {"formula": "Sb", "share_of_atoms": 0.042}], "energy_above_that_mixture_meV_per_atom": 102}, "notes_on_the_results": {"notes": ["Through its 6 Se, Sr1 shares edges with 8 Sr and 4 Sb, and corners with 4 Sr (Sr–Se–Sr 180°) and 2 Sb. Through its 6 Se, Sr2 shares edges with 8 Sr and 4 Sb, and corners with 6 Sr (Sr–Se–Sr 177 to 180°). Through its 6 Se, Sb shares edges with 12 Sr, and corners with 2 Sr and 4 Sb (Sb–Se–Sb 180°).", "Weak moments appear on a coarse mesh of k-points, but not on the finest."], "on_the_method": {"known_error": "On compounds with a large volume per atom in our tests, it missed measured formation enthalpies by 0.06 eV per atom and volumes by 1.7% on average. Its competing phases and elements may have used any of our builds. Put on one zero, their energies agreed within 0.13 meV per atom in nine of ten, but about one magnetic run in fifty ended in another state."}}, "run_times": {"relaxation_and_ground_state": ["The learned potential PET-MAD, first guess at the structure, which DFT may not use (8 atoms): 12 s on 4 vCPUs (AMD EPYC).", "r²SCAN+rVV10 single point, 5 runs (8 atoms): from 8 s (36 k-points, spin-polarised) to 13 s (392 k-points) on 4 vCPUs, summing to 50 s.", "r²SCAN+rVV10 single point, 2 runs (8 atoms, 392 k-points, spin-polarised): 11 to 14 s each on 16 vCPUs.", "r²SCAN+rVV10 relaxation (8 atoms, 144 k-points, spin-polarised, 4 steps): 11 s on 16 vCPUs (AMD EPYC).", "r²SCAN+rVV10 single point with band energies (8 atoms, 200 k-points, bands at 100 k-points): 10 s on 16 vCPUs (Intel Xeon).", "r²SCAN+rVV10 single point with density of states (8 atoms, 75 k-points, 600-point k-mesh for the density of states): 14 s on 4 vCPUs (Intel Xeon).", "r²SCAN+rVV10+SOC single point with density of states (8 atoms, 75 k-points, 600-point k-mesh for the density of states): 15 s on 16 vCPUs (AMD EPYC).", "Together these used 21 vCPU-minutes."]}}